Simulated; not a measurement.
{"formula": "CsVO3", "space_group": "Pbcm", "property": "relaxed structure and ground state", "method": {"name": "BEEF-vdW", "program": "VASP 6.6.1", "in_general": "The crystal is relaxed with density functional theory in VASP, a plane-wave PAW code, using BEEF-vdW, a nonlocal van der Waals functional that was trained on molecules, solids and surfaces, with spin. DFT starts from a learned potential's guess (PET-MAD or PET-OMat) where that lies near the starting structure, and from the starting structure too where the guess goes far. A few collinear magnetic orders are tried wherever a moment survives, and the relaxation keeps the starting symmetry unless such an order lowers it. All this is at 0 K, for perfectly ordered crystals, without zero-point energy, spin–orbit coupling or a Hubbard U. VASP gives the energies, forces and stresses, and our own optimiser moves the atoms and the cell, with the stress corrected for the finite cutoff."}, "values": {"volume_Å3_per_atom": 21.53, "density_g_per_cm3": 3.58, "formation_energy_eV_per_atom": -2.431, "band_gap_eV": 3.06, "least_direct_gap_eV": 3.1, "magnetic_order": "none"}, "structure": {"cell": {"a": 5.74, "b": 12.775, "c": 5.871}, "sites": [["Cs", "4d", 0.1018, 0.1001, 0.25], ["V", "4d", 0.4431, 0.826, 0.25], ["O", "4c", 0.4711, 0.25, 0], ["O", "4d", 0.1587, 0.8487, 0.25], ["O", "4d", 0.4136, 0.4377, 0.25]], "relaxed_in": "BEEF-vdW", "starting_structure": "a measured one from the Crystallography Open Database", "before_relaxation": {"space_group": "Pbcm", "cell": {"a": 5.393, "b": 12.249, "c": 5.786}, "sites": [["Cs", "4d", 0.0817, 0.099, 0.25], ["V", "4d", 0.4511, 0.8277, 0.25], ["O", "4c", 0.4545, 0.25, 0], ["O", "4d", 0.1512, 0.8459, 0.25], ["O", "4d", 0.4099, 0.4467, 0.25]]}}, "measured": ["Measured at an unlisted temperature: a = 5.393 Å, b = 12.249 Å and c = 5.786 Å (Hawthorne and Calvo, Journal of Solid State Chemistry 22, 157, 1977; COD 1527493). The relaxed volume is 12.6% larger. In the measured cell, the relaxed fractional coordinates put every atom within 0.12 Å of its measured place."], "notes_on_the_results": {"notes": ["Relaxed CsVO₃: space group Pbcm, 20 atoms in the primitive cell, 21.53 Å³ per atom, 3.58 g/cm³", "Neighbours: Cs has 10 O at 3.21 to 3.61 Å. V has 4 O (1 at 1.65, 1 at 1.66 and 2 at 1.83 Å) [VO₄ tetrahedron, uneven bonds]. O1 has 2 V at 1.83 Å (149° apart) and 2 Cs at 3.21 Å. O2 has 1 V at 1.66 Å and 4 Cs (1 at 3.23, 2 at 3.36 and 1 at 3.51 Å). O3 has 1 V at 1.65 Å and 4 Cs (3 at 3.47 and 1 at 3.61 Å). The shortest V–V distance is 3.52 Å and Cs–V 3.89 Å.", "Formation energy: −2.431 eV per atom, from bcc Cs (space group Im-3m), bcc V (space group Im-3m) and O₂ molecules.", "Magnetism: no moments survive from a start with parallel spins.", "Band gap (BEEF-vdW): 3.06 eV, indirect, from a point near k = (0.5, 0, 0.39) to the zone-boundary point k = (0.5, 0, 0). The least direct gap is 3.10 eV, at the zone-boundary point k = (0.5, 0, 0). Here k is in the reciprocal axes of the conventional cell."]}, "run_times": {"this_calculation": ["VASP, BEEF-vdW single point, 2 runs (20 atoms): 2.7 min (18 k-points, spin-polarised, light settings) and 2.8 min (48 k-points) on 32 vCPUs (AMD EPYC).", "The learned potential PET-OMat, finite-difference Hessian to precondition DFT's relaxation (20 atoms): 12 s on 4 vCPUs (AMD EPYC).", "VASP, BEEF-vdW relaxation (20 atoms, 18 k-points, 4 steps): 5.8 min on 32 vCPUs (AMD EPYC).", "VASP, BEEF-vdW single point with band energies (20 atoms, 24 k-points, bands at 111 k-points): 12 min on 32 vCPUs (AMD EPYC).", "Together these used 13 vCPU-hours."]}}